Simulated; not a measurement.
{"formula": "Cs2LiAgCl4", "space_group": "P4mm", "property": "refractive index and optical absorption", "method": {"name": "r²SCAN+rVV10 by independent particles, moved to HSE06's gap, without excitons, local fields, phonons or spin–orbit coupling", "program": "dft", "known_error": "In our tests on 54 crystals with direct gaps over 1.2 eV, it missed the refractive index measured below the gap by 3% on average, while Abbe numbers were about a quarter too high, and absorption near the edge was often only half the measured."}, "notes": ["The onsets rest on HSE06's gap, which is too narrow in such halides, and leave out excitons, which lower a real edge and so take back part of that error. In our tests on five, that gap lay from 1.5 eV under the measured edge of absorption to 0.3 above it.", "The remaining notes are on the crystal's structure and ground state.", "r²SCAN+rVV10 puts Cu's and Ag's filled d levels too high, so such a compound's gap is typically 1 to 2 eV too narrow, and can close."], "structure": {"cell": {"a": 4.935, "c": 9.604}, "sites": [["Cs", "1a", 0, 0, 0], ["Cs", "1b", 0.5, 0.5, 0.4054], ["Li", "1a", 0, 0, 0.6051], ["Ag", "1b", 0.5, 0.5, 0.7947], ["Cl", "1a", 0, 0, 0.3632], ["Cl", "1b", 0.5, 0.5, 0.0549], ["Cl", "2c", 0.5, 0, 0.6838]], "relaxed_in": "r²SCAN+rVV10", "starting_structure": "a calculated one from the Open Quantum Materials Database"}, "values": {"refractive_index_at_long_wavelengths": 1.7, "electronic_permittivity": 2.87, "refractive_index_at_589_nm": 1.72, "birefringence_at_long_wavelengths": 0.003, "birefringence_at_589_nm": 0.003, "abbe_number": 43, "onset_of_direct_absorption_at_1_per_μm_eV": 5.09, "onset_above_band_gap_eV": 0.94, "onset_of_direct_absorption_at_10_per_μm_eV": 5.99, "direct_absorption_at_589_nm_per_μm": 0, "efficiency_of_an_ideal_solar_cell_0.5_μm_thick_by_direct_absorption_percent": 0.0}, "ground_state": {"method": "r²SCAN+rVV10", "program": "dft", "energy_above_hull_meV_per_atom": 9, "magnetic_order": "none"}, "notes_on_the_results": {"notes": ["Every transition is moved up by 0.98 eV, which makes the least direct gap 4.94 eV, as in HSE06. The band gap in HSE06 is 4.16 eV, and without phonons nothing is absorbed between the two.", "The transition across r²SCAN+rVV10's least direct gap, at Γ, is weak: its Kane energy 2|p|²/m is 0.65 eV, as a mean over polarisations (0.00 across c and 1.9 along c). The first transition at that point whose mean Kane energy is 1 eV or more lies 0.19 eV higher.", "Some polarisation reaches 1 per μm at 4.99 eV, and at 5.10 eV all of them do, a spread of 0.12 eV. By axis, it is first reached at 5.10 eV across c and 4.99 eV along c.", "Up to 12 eV, the mean ε₂, smoothed by 0.1 eV, has peaks of 0.71 at 6.1 eV, 0.78 at 7.0 eV, 3.8 at 9.5 eV and 3.1 at 11.5 eV."]}, "run_times": {"this_property": ["HSE06 single point (8 atoms, 32 k-points): 14 s on 16 vCPUs (Intel Xeon).", "r²SCAN+rVV10 single point with independent-particle optics (8 atoms, 64 k-points, 76 bands, k·p interpolation between the k-points): 22 s on 4 vCPUs (AMD EPYC).", "r²SCAN+rVV10 single point with independent-particle optics (8 atoms, 64 k-points, 1 k-point for the optics, 21 empty bands): 14 s on 4 vCPUs (AMD EPYC).", "Together these used 6.1 vCPU-minutes."]}}